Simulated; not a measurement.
{"formula": "BaCoZnGa2", "space_group": "P4/mmm", "property": "relaxed structure and formation energy", "method": {"name": "r²SCAN", "program": "dft", "known_error": "On magnetic metals in our tests, it missed measured formation enthalpies by 0.08 eV per atom and volumes by 2% on average. Its competing phases and elements may have used any of our builds. Put on one zero, their energies agreed within 0.13 meV per atom in nine of ten, but about one magnetic run in fifty ended in another state."}, "notes": ["A learned potential took the relaxation's first steps, and DFT finished it. No distortion of lower symmetry was looked for, except any that an order of spins or orbitals brings, so the crystal may be unstable against one.", "The hull is built from a list of measured and predicted phases of these elements, in the same method. Most of those were relaxed by a learned potential and then loosely by DFT, which in a few left the potential's cell as it was.", "In our tests the cohesive energies of 22 transition metals missed by 0.4 eV per atom on average, and a compound carries its elements' errors in proportion.", "The states at the Fermi level are averaged over about 0.1 eV.", "Our list of phases has no other structure of this formula, so none was compared.", "r²SCAN puts the magnetic metals Cr, Fe and Co too low in energy beside many of their compounds, so one that has been made can seem unstable, most of all where that element is among its competing phases. In our tests, the formation energies of CoSb, Co₂P, Zr₂Co, HfCo₂, FeGe, FeSi and Cr₃Si lay about 0.1 to 0.2 eV per atom above measured ones, but those of Pt's alloys with Cr or Fe (CrPt₃, FePt, FePt₃ and Fe₃Pt) lay about as far below.", "r²SCAN can give a metal moments that are too large, or that the real one lacks, and can choose the wrong order."], "structure": {"cell": {"a": 4.645, "c": 4.803}, "sites": [["Ba", "1a", 0, 0, 0], ["Co", "1d", 0.5, 0.5, 0.5], ["Zn", "1c", 0.5, 0.5, 0], ["Ga", "2e", 0, 0.5, 0.5]], "relaxed_in": "r²SCAN", "before_relaxation": {"source": "a calculated one from the Alexandria database", "space_group": "P4/mmm", "cell": {"a": 4.688, "c": 4.837}, "sites": [["Ba", "1a", 0, 0, 0], ["Co", "1d", 0.5, 0.5, 0.5], ["Zn", "1c", 0.5, 0.5, 0], ["Ga", "2e", 0, 0.5, 0.5]]}}, "values": {"formation_energy_eV_per_atom": -0.29, "energy_above_hull_meV_per_atom": 89, "cohesive_energy_eV_per_atom": 3.07, "band_gap_eV": 0.0, "states_at_fermi_level_per_eV_per_atom": 0.3, "unenhanced_sommerfeld_coefficient_mJ_per_K2_per_mol_of_atoms": 0.71, "density_g_per_cm3": 6.43, "volume_Å3_per_atom": 20.73, "magnetic_order": "ferromagnetic", "kind_of_order_is_decided_in_this_method": true, "net_moment_μB_per_formula_unit": 0.86, "dimensions_of_bonding": 3, "is_polar": false, "nearest_neighbours_Å": {"Co–Ga": 2.32, "Co–Zn": 2.4, "Ba–Zn": 3.28}, "neighbours": {"Ba": "4 Zn at 3.28 Å and 8 Ga at 3.34 Å [cuboctahedron]", "Co": "4 Ga at 2.32 Å and 2 Zn at 2.40 Å", "Zn": "2 Co at 2.40 Å (180° apart) and 4 Ba at 3.28 Å", "Ga": "2 Co at 2.32 Å (180° apart), 4 Ga at 3.28 Å, 4 Ba at 3.34 Å and 4 Zn at 3.34 Å"}, "lowest_mixture_of_other_formulas": [{"formula": "BaGa2", "space_group": "P6/mmm", "share_of_atoms": 0.508, "formation_energy_eV_per_atom": -0.577, "structure_is_from": "the Materials Project"}, {"formula": "BaZn13", "space_group": "Fm-3c", "share_of_atoms": 0.215, "formation_energy_eV_per_atom": -0.216, "structure_is_from": "the Materials Project"}, {"formula": "Co", "share_of_atoms": 0.2}, {"formula": "BaGa4", "space_group": "I4/mmm", "share_of_atoms": 0.077, "formation_energy_eV_per_atom": -0.509, "structure_is_from": "the Materials Project"}], "energy_above_that_mixture_meV_per_atom": 89}, "notes_on_the_results": {"notes": ["The formation energy is relative to bcc Ba, ferromagnetic fcc Co (lower in r²SCAN than its usual form), hcp Zn and α-Ga."]}, "run_times": {"relaxation_and_ground_state": ["The learned potential PET-OMat, first guess at the structure, which DFT may not use (5 atoms): 9 s on 4 vCPUs (AMD EPYC).", "r²SCAN single point, 11 runs: from 7 s (5 atoms, 400 k-points, light settings) to 23 s (10 atoms, 216 k-points, spin-polarised, light settings) on 4 vCPUs (AMD EPYC), summing to 2.8 min.", "r²SCAN single point, 3 runs (spin-polarised): from 12 s (20 atoms, 100 k-points, light settings) to 28 s (20 atoms, 256 k-points) on 16 vCPUs (AMD EPYC), summing to 52 s.", "r²SCAN relaxation (5 atoms, 360 k-points, spin-polarised, 5 steps): 19 s on 4 vCPUs (AMD EPYC).", "r²SCAN single point with band energies (5 atoms, 1,024 k-points, bands at 209 k-points, spin-polarised): 20 s on 16 vCPUs (AMD EPYC).", "Together these used 32 vCPU-minutes."]}}